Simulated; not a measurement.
{"material": "amorphous Ge₀.₉Si₀.₁O₂ on 4H-SiC", "family": "amorphous insulators on GaN and silicon carbide", "design": {"channel": "4H-SiC", "host": "Ge", "guest": "Si", "share": 0.1, "nitrogen": 0}, "what": "one cell of amorphous Ge₀.₉Si₀.₁O₂", "formula": "Ge34O76Si4", "method": "Quenched from the melt with the learned potential PET-MAD, which also gave the vibrations, and relaxed with its cell in r²SCAN (our DFT code). The gap with vibrations is from one snapshot, so its difference from the gap at rest is noisy. A gap is at Γ. It passes over one filled level for every 20 anions, and up to as many empty ones that are spread over fewer than ten atoms. The optical permittivity is from r²SCAN in VASP.", "check_against_measurements": {"summary": "Barriers for holes were compared with 18 photoemission values from three groups, mostly of simple oxides on GaN. A change of insulator within one group's values was 0.63 eV off, against 1.03 eV for predicting no change, but among the metal oxides alone it was hardly better than predicting no change. Barriers for electrons failed the same check (1.6 eV off, no better than no change), and oxynitrides, the interface's own dipole and the other properties are unchecked.", "properties": {"barrier for holes": {"bar": "missed, with an error in a change of 0.63 eV, where 0.5 was allowed and predicting no change gives 1.03", "least_change_taken_as_resolved": "0.65 eV"}}, "failed": {"barrier for electrons": "an error in a change of 1.63 eV, against a bar of 0.50 and 1.60 for predicting no change"}}, "known_limit": "Against 12 measured cases on GaN and SiC, ten of this method's conduction edges were within about 0.8 eV, as often high as low. MgO's was about 3 eV too low, and that of an oxide of Al and Ti 1.5 eV too high. So a change in the barrier for electrons between insulators was no better than predicting none.", "caveats": ["By our own rule, a cell is partly crystallised if its cations' strongest Bragg peak is over half a perfect crystal's. Glassy ones have 0.15 to 0.4 of it, and some lie between.", "The hybrid's gaps of these glasses can miss those of real films by about 2 eV either way. Silica's is 9.9 eV against a measured 8.9 (Afanas'ev and Stesmans, 2000), and MgO's barriers on GaN are 2.3 eV for holes and 0.1 for electrons, against a measured 1.2 and 2.8 (Supardan and colleagues, 2019)."], "quench_ps": 14.7, "partly_crystallised": false, "density_g_cm3": 3.559, "optical_permittivity_zz": 2.553, "gap_ev": {"r2scan": 3.973, "hse06": 5.203, "dielectric_dependent_pbe0": 7.492, "dielectric_dependent_pbe0_with_vibrations": 6.973}, "cations": {"Ge": {"anions_around": 4.029, "median_bond_angstrom": 1.748}, "Si": {"anions_around": 4.0, "median_bond_angstrom": 1.621}}, "largest_force_left_ev_angstrom": 0.036, "structure_from_learned_potential": {"lattice_angstrom": [[12.181, 0.0, 0.0], [0.0, 12.181, 0.0], [0.0, 0.0, 12.181]], "sites_fractional": [["O", 0.3235, 0.6114, 0.9457], ["Ge", 0.3442, 0.9604, 0.1447], ["O", 0.2787, 0.4878, 0.3307], ["O", 0.5933, 0.2796, 0.7368], ["Ge", 0.7013, 0.355, 0.6771], ["O", 0.0941, 0.0823, 0.2774], ["O", 0.587, 0.7557, 0.4839], ["O", 0.4742, 0.471, 0.7994], ["Ge", 0.0192, 0.8685, 0.7036], ["O", 0.9215, 0.1635, 0.9196], ["O", 0.229, 0.2679, 0.2797], ["Ge", 0.348, 0.5513, 0.0717], ["O", 0.4148, 0.0648, 0.2206], ["Si", 0.4921, 0.0504, 0.5547], ["O", 0.242, 0.6717, 0.7424], ["O", 0.3587, 0.7852, 0.5664], ["Ge", 0.7929, 0.0321, 0.3414], ["Ge", 0.2913, 0.148, 0.8128], ["O", 0.4857, 0.5082, 0.0766], ["Si", 0.6124, 0.8778, 0.4348], ["O", 0.1164, 0.0855, 0.4904], ["O", 0.7642, 0.7856, 0.8245], ["O", 0.3534, 0.8672, 0.7785], ["O", 0.1047, 0.5637, 0.9012], ["O", 0.9509, 0.7476, 0.2731], ["Ge", 0.2751, 0.7975, 0.682], ["O", 0.3189, 0.6536, 0.1689], ["O", 0.7703, 0.0979, 0.5599], ["Ge", 0.065, 0.8438, 0.0161], ["O", 0.5599, 0.9131, 0.8301], ["O", 0.5193, 0.292, 0.9544], ["Ge", 0.5581, 0.8177, 0.0992], ["O", 0.0365, 0.9892, 0.0174], ["O", 0.0248, 0.4933, 0.6887], ["O", 0.5444, 0.1692, 0.5289], ["O", 0.7773, 0.6197, 0.1597], ["O", 0.645, 0.3373, 0.14], ["Ge", 0.9967, 0.503, 0.8293], ["Si", 0.0514, 0.0259, 0.3904], ["O", 0.7535, 0.3287, 0.9411], ["O", 0.8238, 0.0411, 0.201], ["Ge", 0.2062, 0.6619, 0.8812], ["Ge", 0.8873, 0.7216, 0.8614], ["O", 0.6471, 0.9221, 0.136], ["Ge", 0.6823, 0.1907, 0.4957], ["Ge", 0.6225, 0.784, 0.8497], ["O", 0.9449, 0.7693, 0.9859], ["O", 0.0812, 0.8974, 0.3796], ["O", 0.1754, 0.1567, 0.8967], ["O", 0.5235, 0.9042, 0.3396], ["O", 0.6666, 0.1285, 0.0327], ["Ge", 0.9888, 0.4117, 0.3814], ["O", 0.2308, 0.1019, 0.6891], ["O", 0.4781, 0.576, 0.5883], ["Ge", 0.7389, 0.0186, 0.0877], ["Ge", 0.8688, 0.287, 0.8673], ["O", 0.8273, 0.3075, 0.7294], ["O", 0.5932, 0.5083, 0.2819], ["O", 0.2502, 0.0137, 0.0561], ["Ge", 0.404, 0.9826, 0.3409], ["Ge", 0.8726, 0.0534, 0.6445], ["O", 0.1669, 0.7943, 0.9258], ["Ge", 0.5494, 0.5575, 0.7123], ["Ge", 0.1019, 0.2185, 0.2373], ["O", 0.4066, 0.6679, 0.3818], ["O", 0.3887, 0.0571, 0.8704], ["O", 0.7028, 0.3255, 0.5362], ["O", 0.7493, 0.6591, 0.3609], ["O", 0.1518, 0.8659, 0.6495], ["O", 0.4545, 0.0358, 0.6789], ["O", 0.9803, 0.3738, 0.8875], ["O", 0.1689, 0.6922, 0.3439], ["Ge", 0.0463, 0.4001, 0.5833], ["Ge", 0.5388, 0.4225, 0.1814], ["O", 0.5866, 0.9599, 0.5359], ["O", 0.9303, 0.9257, 0.6055], ["O", 0.0039, 0.9494, 0.8233], ["O", 0.979, 0.7389, 0.7493], ["O", 0.7071, 0.1483, 0.3607], ["Ge", 0.6597, 0.6303, 0.2482], ["O", 0.8153, 0.9608, 0.9815], ["Ge", 0.4582, 0.6951, 0.5111], ["Ge", 0.1176, 0.1524, 0.6168], ["O", 0.3022, 0.9001, 0.274], ["Ge", 0.4859, 0.3284, 0.8194], ["O", 0.9279, 0.3589, 0.505], ["Ge", 0.6475, 0.2681, 0.0155], ["O", 0.9206, 0.0463, 0.4046], ["O", 0.0965, 0.2078, 0.095], ["O", 0.9343, 0.5123, 0.2984], ["O", 0.2698, 0.4334, 0.1055], ["Ge", 0.1382, 0.0942, 0.0193], ["O", 0.3865, 0.0349, 0.4717], ["O", 0.5595, 0.6919, 0.7601], ["Ge", 0.8942, 0.0266, 0.8821], ["O", 0.5597, 0.7226, 0.2058], ["O", 0.9852, 0.1397, 0.6721], ["O", 0.8773, 0.5786, 0.86], ["O", 0.9986, 0.3014, 0.2895], ["Si", 0.4428, 0.964, 0.7904], ["O", 0.8042, 0.0414, 0.77], ["O", 0.1368, 0.2948, 0.6199], ["Ge", 0.3014, 0.3819, 0.2379], ["O", 0.3564, 0.2743, 0.7905], ["O", 0.4274, 0.8706, 0.07], ["Ge", 0.2918, 0.6287, 0.308], ["O", 0.6792, 0.4962, 0.6932], ["O", 0.0996, 0.463, 0.4621], ["O", 0.4385, 0.3403, 0.2412], ["Ge", 0.8658, 0.6351, 0.2761], ["O", 0.6004, 0.7431, 0.9844], ["O", 0.1215, 0.8214, 0.1466], ["Ge", 0.0869, 0.7921, 0.2833], ["O", 0.7337, 0.9073, 0.3866]]}, "structure_after_r2scan": {"lattice_angstrom": [[11.748, 0.156, -0.094], [0.156, 12.123, 0.033], [-0.094, 0.033, 12.444]], "sites_fractional": [["O", 0.3421, 0.6203, 0.9457], ["Ge", 0.3342, 0.9692, 0.1507], ["O", 0.2424, 0.4818, 0.3009], ["O", 0.589, 0.274, 0.7362], ["Ge", 0.699, 0.3487, 0.678], ["O", 0.0819, 0.0972, 0.2813], ["O", 0.5892, 0.7412, 0.4853], ["O", 0.4675, 0.4688, 0.8016], ["Ge", 0.0096, 0.8565, 0.7082], ["O", 0.9221, 0.156, 0.9164], ["O", 0.2445, 0.2559, 0.244], ["Ge", 0.3669, 0.5522, 0.0661], ["O", 0.4157, 0.0566, 0.2366], ["Si", 0.4788, 0.0464, 0.5557], ["O", 0.2494, 0.6641, 0.74], ["O", 0.3485, 0.7708, 0.5526], ["Ge", 0.78, 0.0302, 0.3411], ["Ge", 0.2797, 0.1479, 0.813], ["O", 0.5116, 0.5121, 0.0767], ["Si", 0.6003, 0.8659, 0.4364], ["O", 0.1081, 0.1017, 0.4895], ["O", 0.7641, 0.7828, 0.8388], ["O", 0.3554, 0.8615, 0.7601], ["O", 0.1207, 0.556, 0.8998], ["O", 0.9721, 0.7815, 0.2511], ["Ge", 0.2726, 0.7876, 0.6714], ["O", 0.3341, 0.6455, 0.1693], ["O", 0.7489, 0.0873, 0.5654], ["Ge", 0.0759, 0.8447, 0.0117], ["O", 0.5575, 0.9113, 0.8334], ["O", 0.5147, 0.2913, 0.9526], ["Ge", 0.5515, 0.8157, 0.1039], ["O", 0.0404, 0.9897, 0.0108], ["O", 0.0173, 0.5011, 0.6934], ["O", 0.5256, 0.1655, 0.5221], ["O", 0.8048, 0.6336, 0.1559], ["O", 0.6545, 0.3251, 0.138], ["Ge", 0.0042, 0.4987, 0.8333], ["Si", 0.0451, 0.0378, 0.392], ["O", 0.7529, 0.3293, 0.934], ["O", 0.8156, 0.0406, 0.2052], ["Ge", 0.217, 0.66, 0.8767], ["Ge", 0.8917, 0.7148, 0.8745], ["O", 0.6351, 0.9265, 0.1355], ["Ge", 0.6685, 0.188, 0.4965], ["Ge", 0.6175, 0.7797, 0.858], ["O", 0.9556, 0.7638, 0.9936], ["O", 0.088, 0.9113, 0.3819], ["O", 0.1639, 0.1686, 0.8968], ["O", 0.4935, 0.8764, 0.3521], ["O", 0.6686, 0.1259, 0.0225], ["Ge", 0.0188, 0.4399, 0.3831], ["O", 0.2193, 0.0982, 0.6928], ["O", 0.4763, 0.5687, 0.5957], ["Ge", 0.7357, 0.0155, 0.0888], ["Ge", 0.873, 0.2835, 0.8644], ["O", 0.8315, 0.3008, 0.728], ["O", 0.6351, 0.5048, 0.2758], ["O", 0.2563, 0.0558, 0.0685], ["Ge", 0.3851, 0.9764, 0.351], ["Ge", 0.8533, 0.0406, 0.6516], ["O", 0.1752, 0.7941, 0.9179], ["Ge", 0.547, 0.5543, 0.7193], ["Ge", 0.0998, 0.2286, 0.2306], ["O", 0.4115, 0.6227, 0.3859], ["O", 0.3753, 0.0477, 0.8674], ["O", 0.6969, 0.3204, 0.5397], ["O", 0.7764, 0.6735, 0.3525], ["O", 0.1415, 0.8566, 0.6458], ["O", 0.4538, 0.0399, 0.681], ["O", 0.9904, 0.3657, 0.8837], ["O", 0.1849, 0.7079, 0.3391], ["Ge", 0.0438, 0.4124, 0.5874], ["Ge", 0.5605, 0.4264, 0.1838], ["O", 0.5721, 0.9496, 0.5338], ["O", 0.9078, 0.9092, 0.6155], ["O", 0.9966, 0.9378, 0.8253], ["O", 0.981, 0.7272, 0.7614], ["O", 0.6942, 0.1496, 0.3639], ["Ge", 0.6858, 0.6342, 0.2439], ["O", 0.8166, 0.9543, 0.9885], ["Ge", 0.4567, 0.6788, 0.5066], ["Ge", 0.1027, 0.1519, 0.6197], ["O", 0.2754, 0.9109, 0.2737], ["Ge", 0.4804, 0.3254, 0.8191], ["O", 0.9297, 0.397, 0.4919], ["Ge", 0.6495, 0.2671, 0.011], ["O", 0.9088, 0.0458, 0.4098], ["O", 0.0658, 0.2125, 0.0944], ["O", 0.9894, 0.5528, 0.3014], ["O", 0.2911, 0.4298, 0.0861], ["Ge", 0.1264, 0.1074, 0.0171], ["O", 0.3651, 0.0279, 0.4789], ["O", 0.557, 0.6877, 0.7682], ["Ge", 0.8866, 0.0197, 0.884], ["O", 0.5702, 0.7203, 0.2083], ["O", 0.9716, 0.1224, 0.6738], ["O", 0.8818, 0.5718, 0.8769], ["O", 0.0183, 0.3296, 0.2924], ["Si", 0.4377, 0.9619, 0.7856], ["O", 0.7878, 0.0372, 0.7769], ["O", 0.1141, 0.2936, 0.6355], ["Ge", 0.3065, 0.3807, 0.2197], ["O", 0.3478, 0.2719, 0.7891], ["O", 0.4124, 0.8686, 0.0822], ["Ge", 0.2926, 0.6174, 0.3012], ["O", 0.6811, 0.4903, 0.6998], ["O", 0.1273, 0.4666, 0.4816], ["O", 0.4507, 0.3642, 0.2526], ["Ge", 0.8978, 0.6629, 0.2679], ["O", 0.5901, 0.7418, 0.9897], ["O", 0.1487, 0.8352, 0.1358], ["Ge", 0.1164, 0.8206, 0.2754], ["O", 0.7168, 0.9061, 0.3806]]}, "run_times": ["r²SCAN and HSE06 on the channel's crystal in our DFT code (8 atoms): 8 s on 16 vCPUs (Intel Xeon).", "melt, quench and vibrations of the glass with PET-MAD, 6 runs (114 atoms): 1,705 to 5,040 s each on 4 vCPUs (AMD EPYC, Intel Xeon).", "r²SCAN relaxation of the glass in our DFT code, 6 runs (114 atoms): 172 to 354 s each on 16 vCPUs (AMD EPYC, Intel Xeon).", "levels of the glass in our DFT code, once with HSE06 and twice with dielectric-dependent PBE0, 6 runs (114 atoms): 438 to 730 s each on 16 vCPUs (AMD EPYC, Intel Xeon).", "melt and quench of the insulator on the channel with PET-MAD, 10 runs (288 atoms): 1,258 to 2,135 s each on 16 vCPUs (AMD EPYC).", "r²SCAN relaxation of the stack in our DFT code, 10 runs (384 atoms): 231 to 1,020 s each on 16 vCPUs (Intel Xeon)."]}